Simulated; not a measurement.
{"formula": "Er3Ni6Ga2", "space_group": "Im-3m", "property": "electron–phonon coupling and superconductivity", "method": {"name": "Harmonic phonons and their coupling to the electrons by linear response in r²SCAN, without spin–orbit coupling, and then the isotropic Eliashberg equations, with an assumed μ* of 0.13, the conventional value (arXiv:cond-mat/9604124), which we take at the phonons' root mean square energy", "program": "our DFT code", "known_error": "In our tests on 39 superconductors it gave 0.3 to 5.5 times the measured transition temperature, and typically 1.3 times, on 20 its λ was typically 1.5 times the value inferred from experiment, and a few metals that hardly superconduct, or don't, got transitions of up to 12 K, but no crystal in those tests has 4f moments."}, "notes": ["The mesh of phonons stands for a supercell 15 Å wide. The electrons' smearing of 0.4 eV, with which the phonons were calculated, can hide a weak charge-density wave. For the sums over the Fermi surface, the phonons and their coupling were interpolated onto a much denser mesh.", "Spin fluctuations are left out, and if they are strong here they would lower the transition, or remove it. The 4f moments of Er, which would break the pairs and could remove any transition, are left out.", "In our test, V and two compounds of Ni got three to five times their measured transitions, and other crystals that are rich in V, Cr or Ni may too.", "Our own script gets the gap at 0 K, which is Δ and not 2Δ, from the isotropic transition by Mitrović's fit, the coherence length from that gap, and the penetration depth from λ and the plasma energy, as means over directions for a crystal without defects.", "The remaining notes are on the crystal's structure and ground state.", "Er is calculated as trivalent, with its 4f electrons held in the core, so their moment and levels are left out. Its PAW file is pslibrary's, regenerated with an added f projector that was set by agreement with VASP."], "caution": "Some of these results are doubtful; see the notes after them.", "values": {"electron_phonon_coupling_lambda": 0.44, "lambda_by_the_element_that_moves": {"Er": 0.17, "Ni": 0.16, "Ga": 0.11}, "three_lowest_branches_share_of_lambda_percent": 4, "most_strongly_coupled_share_of_the_zone_that_gives_half_of_lambda_percent": 45, "superconducting_temperature_without_4f_moments_K": 0.54, "superconducting_temperature_at_other_mu_star_without_4f_moments_K": {"0.10": 1.1, "0.16": 0.22}, "superconducting_temperature_anisotropic_without_4f_moments_K": 0.8, "superconducting_temperature_by_mcmillans_formula_without_4f_moments_K": 0.6, "superconducting_temperature_by_allen_and_dynes_formula_without_4f_moments_K": 0.61, "superconducting_gap_without_4f_moments_meV": 0.082, "london_penetration_depth_without_4f_moments_nm": 110, "coherence_length_without_4f_moments_nm": 390, "sommerfeld_coefficient_with_phonon_enhancement_mJ_per_K2_per_mol_of_formula_units": 22, "states_of_both_spins_at_fermi_level_per_eV_per_atom": 0.59, "plasma_energy_eV": 2.2, "root_mean_square_fermi_speed_1e6_m_per_s": 0.22, "coupling_weighted_logarithmic_mean_phonon_energy_meV": 15, "coupling_weighted_root_mean_square_phonon_energy_meV": 16, "lambda_times_mean_square_phonon_energy_meV2": 120, "phonon_energy_below_which_half_of_lambda_lies_meV": 15, "highest_phonon_energy_meV": 34}, "structure": {"cell": {"a": 8.77}, "sites": [["Er", "12e", 0.293, 0, 0], ["Ni", "24h", 0, 0.3364, 0.3364], ["Ga", "8c", 0.25, 0.25, 0.25]], "relaxed_in": "r²SCAN", "starting_structure": "a calculated one from the Materials Project"}, "ground_state": {"method": "r²SCAN", "program": "our DFT code", "energy_above_hull_meV_per_atom": 0, "magnetic_order_without_4f_moments": "none"}, "notes_on_the_results": {"notes": ["The anisotropic transition temperature is from equations that let the gap vary over the Fermi surface, and follow the density of states away from the Fermi level. At a quarter of that temperature, the middle 90% of the states at the Fermi level have gaps of 0.052 to 0.141 meV, a spread of 81% of their mean. With a transition under 1 K, that spread is unsure, and isn't among the values.", "With an eighth of the points on the mesh for the Fermi surface, λ comes out 2% lower, and the transition within 0.1 K. The density of states on the mesh for the Fermi surface is 3% above the converged one, so λ is probably about as much too high. The figure that is given for the states at the Fermi level is the converged one, and not the mesh's. The phonons' own mesh wasn't refined."]}, "run_times": {"this_property": ["Our DFT code, r²SCAN single point, 2 runs (22 atoms): 9 s (3×3×3 k-mesh) and 40 s (7×7×7 k-mesh) on 4 vCPUs (Intel Xeon).", "Our DFT code, r²SCAN relaxation (22 atoms, 5×5×5 k-mesh, 2 steps): 8 s on 16 vCPUs (Intel Xeon).", "Our DFT code, r²SCAN DFPT electron–phonon coupling with its ground state, Boltzmann resistivity and Eliashberg equations (22 atoms, 4×4×4 k-mesh, 2×2×2 q-mesh, 12×12×12 fine k- and q-mesh): 45 min on 60 vCPUs (Intel Xeon).", "Together these used 45 vCPU-hours."]}}